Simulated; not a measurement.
{"formula": "C24H20Cl2O2", "space_group": "P-1", "property": "effective masses", "method": {"name": "r²SCAN+rVV10 without spin–orbit coupling or phonons, as the bare bands' conductivity masses, averaged over each edge's carriers at 300 K", "program": "The DFT code and BoltzTraP2 26.3.1"}, "notes": ["A carrier's mass is the harmonic mean over directions.", "The distance to the next band is the least at one k-point, among the states within 0.1 eV of the edge.", "Coordinates of k are in the reciprocal axes of the conventional cell.", "The remaining notes are on the crystal's structure and ground state.", "In a crystal of molecules, the gap in r²SCAN+rVV10 was typically 35 to 45% narrower than by G₀W₀ in our tests."], "values": {"electron_mass_mₑ": 3.8, "electron_masses_by_direction_mₑ": {"at 6° from a": 2.4, "at 13° from [11−1]": 3.8, "at 21° from [1−1−1]": 9.4}, "electron_density_of_states_mass_mₑ": 3.6, "effective_density_of_conduction_states_at_300_K_per_cm3": 1.7e+20, "conduction_bottom_at": "zone-boundary point k = (0.5, 0, 0)", "distance_to_the_next_conduction_band_eV": 0.06, "hole_mass_mₑ": 5.9, "hole_masses_by_direction_mₑ": {"at 8° from a": 3.0, "at 14° from [011]": 8.4, "at 14° from [11−1]": 21}, "hole_density_of_states_mass_mₑ": 6.7, "effective_density_of_valence_states_at_300_K_per_cm3": 4.4e+20, "valence_top_at": "near k = (0.01, 0.1, 0.18)", "distance_to_the_next_valence_band_eV": 0.12}, "structure": {"cell": {"a": 5.885, "b": 7.557, "c": 10.866, "alpha": 82.62, "beta": 75.42, "gamma": 82.93}, "sites": [["C", "2i", 0.0515, 0.3282, 0.3353], ["C", "2i", 0.0151, 0.7662, 0.4408], ["C", "2i", 0.1215, 0.3175, 0.4487], ["C", "2i", 0.1022, 0.3238, 0.0239], ["C", "2i", 0.1145, 0.6132, 0.9001], ["C", "2i", 0.1541, 0.744, 0.6679], ["C", "2i", 0.2086, 0.1354, 0.0481], ["C", "2i", 0.2196, 0.4394, 0.9228], ["C", "2i", 0.2364, 0.7323, 0.7873], ["C", "2i", 0.2205, 0.84, 0.4411], ["C", "2i", 0.2876, 0.8283, 0.5553], ["C", "2i", 0.4574, 0.3763, 0.8438], ["H", "2i", 0.1011, 0.062, 0.1307], ["H", "2i", 0.1575, 0.3924, 0.2488], ["H", "2i", 0.2267, 0.0598, 0.966], ["H", "2i", 0.2791, 0.3746, 0.4527], ["H", "2i", 0.3225, 0.9074, 0.3543], ["H", "2i", 0.384, 0.134, 0.0649], ["H", "2i", 0.4452, 0.8845, 0.5602], ["H", "2i", 0.4042, 0.612, 0.1073], ["H", "2i", 0.4674, 0.2355, 0.8285], ["H", "2i", 0.5009, 0.4531, 0.7502], ["O", "2i", 0.4025, 0.8117, 0.792], ["Cl", "2i", 0.0742, 0.2233, 0.7002]], "relaxed_in": "r²SCAN+rVV10", "starting_structure": "a measured one from the Crystallography Open Database"}, "ground_state": {"method": "r²SCAN+rVV10", "program": "dft", "energy_above_hull_meV_per_atom": 184, "magnetic_order": "none"}, "notes_on_the_results": {"notes": ["The remaining notes are on the crystal's structure and ground state.", "Its volume ends 9% smaller and its cell's b ends 7% shorter than in the measured structure from which it began. The calculation leaves out thermal and zero-point expansion."], "on_the_method": {"known_error": "We have no test on crystals of molecules or on bands as narrow as its electrons' and holes', whose masses depend strongly on the functional, and whose real carriers often hop as small polarons."}}, "run_times": {"this_property": ["r²SCAN+rVV10 single point with band energies, 6 runs (48 atoms, 24 k-points): from 8 s (bands at 1 k-point) to 31 s (bands at 296 k-points) on 16 vCPUs (AMD EPYC), summing to 1.9 min.", "BoltzTraP2, band interpolation and Boltzmann transport (48 atoms, 4 bands, 327 irreducible k-points): 3 s on 4 vCPUs (AMD EPYC).", "Together these used 31 vCPU-minutes."]}}